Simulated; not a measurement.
{"formula": "AgIn5Se8", "space_group": "P-42m", "property": "electric field gradients and quadrupole couplings", "method": {"name": "r²SCAN+rVV10", "program": "dft", "known_error": "In our tests on 74 crystals, 83 quadrupole couplings of various elements lay typically 10% from the measured ones, and within 25% four times in five, though small ones can be far off."}, "notes": ["The gradients are for atoms at rest. Vzz is the tensor's principal value of largest size. A coupling is the size of eQVzz/h, for the isotope's tabulated quadrupole moment Q (Stone, IAEA, INDC(NDS)-0833, 2021). A site's number counts its element's sites in the structure's order.", "Spin–orbit coupling is left out, which can move the gradients at and beside In. In our tests it moved some heavy elements' by next to nothing, and Bi's in Bi₂Se₃ by over half.", "The remaining notes are on the crystal's structure and ground state.", "A real form can lie above another if it is made at high pressure or temperature. DFT can also misrank two forms, as r²SCAN puts rutile above anatase, and hcp Co above bcc.", "r²SCAN+rVV10 puts Cu's and Ag's filled d levels too high, so such a compound's gap is typically 0.6 to 1.1 eV too narrow, and can close."], "structure": {"cell": {"a": 5.798, "c": 11.763}, "sites": [["Ag", "1a", 0, 0, 0], ["In", "1b", 0.5, 0.5, 0.5], ["In", "4m", 0, 0.5, 0.2453], ["Se", "4n", 0.225, 0.225, 0.3883], ["Se", "4n", 0.2754, 0.2754, 0.8836]], "relaxed_in": "r²SCAN+rVV10", "starting_structure": "a measured one from the Crystallography Open Database"}, "values": {"sites": {"Ag": {"Vzz_1e21_V_per_m2": -0.6, "asymmetry": 0.0}, "In1": {"Vzz_1e21_V_per_m2": 2.01, "asymmetry": 0.0, "Vzz_axis": "along c", "isotope": "115In", "quadrupole_coupling_size_MHz": 37.5, "highest_NQR_line_MHz": 6.25}, "In2": {"Vzz_1e21_V_per_m2": -7.49, "asymmetry": 0.8, "Vzz_axis": "at right angles to c", "isotope": "115In", "quadrupole_coupling_size_MHz": 140, "highest_NQR_line_MHz": 22.0}, "Se1": {"Vzz_1e21_V_per_m2": -14.3, "asymmetry": 0.42}, "Se2": {"Vzz_1e21_V_per_m2": -24.1, "asymmetry": 0.43}}}, "ground_state": {"method": "r²SCAN+rVV10", "program": "dft", "energy_above_hull_meV_per_atom": 6, "magnetic_order": "none"}, "notes_on_the_results": {"notes": ["By Löwdin's projections, In1's p orbital along the axis of Vzz holds 0.51 electrons, and the two across it 0.52 each on average; In2's p orbital along the axis of Vzz holds 0.55 electrons, and the two across it 0.52 each on average. These counts move charge from anions to cations, so they compare only between sites with like neighbours, and to about 0.03 electron. So small an imbalance says little about the gradient.", "The remaining notes are on the crystal's structure and ground state.", "The crystal lies 6 meV per atom above another structure of this formula, one built by analogy with a form of AgIn₅S₈, in space group F-43m."]}, "run_times": {"this_property": ["r²SCAN+rVV10 single point with electric field gradients (14 atoms, 100 k-points): 34 s on 4 vCPUs (Intel Xeon).", "r²SCAN+rVV10 single point (14 atoms, 100 k-points): 54 s on 4 vCPUs (Intel Xeon).", "Together these used 5.9 vCPU-minutes."]}}